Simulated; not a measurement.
{"formula": "BaPtIrO6", "space_group": "P312", "property": "dielectric response", "method": {"name": "r²SCAN finite displacements for the vibrations and the Born charges, by forces and Berry phases, and HSE06 perturbation theory for the electronic permittivity, at 0 K, in its magnetic order", "program": "dft", "known_error": "In our tests of this method on magnetic insulators in which HSE06 gave a value, most of them with a U, the electronic permittivity was typically 5% from the measured one (12 crystals, whose mean errors reached 10%), and the static one typically 7% (15, many measured at room temperature, whose mean errors reached 21%), but no tested crystal had a moment on a 4d or 5d metal."}, "notes": ["Perturbation theory here doesn't take r²SCAN with spin, so the electronic permittivity is HSE06's, on the same structure.", "The indices and the reflectance, at normal incidence, hold well below the gap and above the vibrations, and the polarisability is by Clausius and Mossotti's relation. A single permittivity is a mean over directions, and the single index and the reflectance follow from the mean electronic permittivity. The principal indices are listed lowest first, and the birefringence is their spread.", "Tensors have x along a and y in the plane of a and b, and a Born tensor is that of the atom at its site's listed position, with a row for each direction of the field.", "The listed frequencies are harmonic, at Γ and transverse, with each degenerate set given once. Stability away from Γ wasn't calculated.", "The static permittivity is for a cell that keeps its shape, so it leaves out any part from a piezoelectric strain.", "The values leave out spin–orbit coupling.", "The remaining notes are on the crystal's structure and ground state.", "The magnetic orders were compared without spin–orbit coupling, which is strong on Ir, and can change which is lowest.", "r²SCAN can choose the wrong magnetic order, or give one to a crystal that really has none."], "caution": "Some of these results are doubtful; see the notes after them.", "structure": {"cell": {"a": 5.268, "c": 5.739}, "sites": [["Ba", "1a", 0, 0, 0], ["Pt", "1d", "1/3", "2/3", 0.5], ["Ir", "1f", "2/3", "1/3", 0.5], ["O", "6l", 0.377, 0.0083, 0.6852]], "relaxed_in": "r²SCAN", "starting_structure": "a calculated one from the Alexandria database"}, "values": {"static_permittivity": 13.4, "electronic_permittivity": 6.76, "ionic_permittivity": 6.59, "refractive_index": 2.6, "principal_refractive_indices": [1.943, 2.873, 2.873], "birefringence": 0.929, "reflectance_below_the_gap": 0.198, "electronic_polarisability_Å3_per_formula_unit": 21.7, "static_permittivity_tensor": [[14.6, 0, 0], [0, 14.6, 0], [0, 0, 10.8]], "electronic_permittivity_tensor": [[8.25, 0, 0], [0, 8.25, 0], [0, 0, 3.78]], "born_charges_e": [{"site": "Ba", "mean": 3.08, "tensor": [[2.44, 0, 0], [0, 2.44, 0], [0, 0, 4.38]]}, {"site": "Pt", "mean": 3.42, "tensor": [[4.42, 0, 0], [0, 4.42, 0], [0, 0, 1.42]]}, {"site": "Ir", "mean": 4.96, "tensor": [[5.94, 0, 0], [0, 5.94, 0], [0, 0, 3.01]]}, {"site": "O", "mean": -1.91, "tensor": [[-1.08, 0.93, 0.39], [-0.63, -3.18, 1.41], [0.63, 0.24, -1.47]]}], "infrared_active_frequencies_cm-1": [87, 103, 164, 228, 228, 262, 302, 519, 520, 556, 557, 563, 591], "permittivity_that_each_adds": [1.68, 1.94, 0.0, 0.03, 0.04, 0.0, 0.11, 1.63, 0.0, 0.07, 0.38, 0.01, 0.71], "other_optical_frequencies_cm-1": [326, 585, 682], "highest_polar_longitudinal_frequency_cm-1": 664}, "ground_state": {"method": "r²SCAN", "program": "dft", "energy_above_hull_meV_per_atom": 17, "magnetic_order": "antiferromagnetic"}, "notes_on_the_results": {"notes": ["Of the 6.59 that the ions add to the mean permittivity, 1.94 comes from the vibration at 103 cm⁻¹ (kinetic energy 69% Ba and 19% O), 1.68 from that at 87 cm⁻¹ (78% Ba) and 1.63 from that at 519 cm⁻¹ (88% O). The polar vibrations' mean frequency, weighted by what each adds and taken over inverse squares, is 126 cm⁻¹.", "The lowest optical vibration's kinetic energy is 78% Ba, and the highest one's 100% O.", "Where the gap without exact exchange is narrow or closed, as it is here, HSE06's electronic permittivity can be far off.", "For comparison, the crystal was relaxed again and calculated wholly in PBEsol, with a U of 2.5 eV on Ir. Its volume there is 1.7% smaller. Its gap on the k-mesh is then 0.20 eV. That gives a mean electronic permittivity of 12.59 and a static one of 18.9, with the lowest vibration at 87 cm⁻¹. That relaxation, and any run in PBEsol with phonons or Berry phases, count in this record's times, but not in its values.", "The remaining notes are on the crystal's structure and ground state.", "Without a U, the gap in r²SCAN of a compound with moments on an open d shell can be several times too narrow."]}, "run_times": {"this_property": ["r²SCAN finite-difference Γ-point phonons with their ground state (18 atoms, 196 k-points, spin-polarised): 5.2 min on 16 vCPUs (AMD EPYC).", "r²SCAN single point with Berry-phase polarisation, 10 runs (18 atoms, 196 k-points, spin-polarised): 13 to 57 s each on 16 vCPUs (AMD EPYC), summing to 7.0 min.", "HSE06 single point (18 atoms, 32 k-points, spin-polarised): 33 s on 16 vCPUs (AMD EPYC).", "HSE06 DFPT permittivity and Born charges with their ground state (18 atoms, 32 k-points, further k-points of its own for the field's response, spin-polarised): 2.5 min on 32 vCPUs (AMD EPYC).", "PBEsol+U single point, 12 runs (18 atoms, spin-polarised): from 8 s (32 k-points, light settings) to 26 s (192 k-points) on 4 vCPUs (AMD EPYC), summing to 3.1 min.", "PBEsol+U search for the lowest filling of the orbitals, 2 runs (18 atoms, 12 k-points, spin-polarised, light settings): 6 s each on 4 vCPUs (AMD EPYC).", "PBEsol+U relaxation (18 atoms, 75 k-points, spin-polarised, 5 steps): 14 s on 16 vCPUs (AMD EPYC).", "PBEsol+U single point with band energies, 3 runs (18 atoms, 196 k-points, spin-polarised): from 7 s (bands at 12 k-points) to 20 s (bands at 70 k-points) on 16 vCPUs (AMD EPYC), summing to 43 s.", "PBEsol+U DFPT Γ-point phonons, permittivity and Born charges with their ground state (18 atoms, 196 k-points, further k-points of its own for the field's response, spin-polarised): 2.7 min on 16 vCPUs (AMD EPYC).", "Together these used 5.9 vCPU-hours."]}}